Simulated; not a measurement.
{"material": "ErBi on Si(001)", "family": "metallic compounds on silicon and germanium", "design": {"semiconductor": "Si", "face": "(001)", "contact": "ErBi"}, "name": "ErBi on Si(001)", "semiconductor": "Si", "semiconductor_face": "(001)", "contact": "ErBi", "contact_structure": "relaxed from COD 1539423", "contact_space_group": "Fm-3m", "spin": "none, so any magnetic order is left out", "terminating_element": null, "segregated_element": null, "method": "Periodic cells of alternating semiconductor and contact, each with two interfaces and its own orientation of the contact, which takes the strain. The learned potential PET-MAD chose each cell's endings and arrangement. Our DFT code then relaxed all but the semiconductor's middle in r²SCAN (PAW, 480 eV). A barrier joins r²SCAN's Fermi level to the bulk's HSE06 band edges through the electrostatic potential in that middle, with spin–orbit coupling in the valence edge. It and the interface energy are means of the cell's two interfaces. The interface energy is against the bulk semiconductor and the strained contact, whose strain energy is the learned potential's, at the chemical potentials given, which are in the middle of any range that is left free, and against the pure element for any added atoms. That with no reservoir has each cell at the potentials that favour it least, of those that the two crystals allow. A relaxation has settled once its forces are under 0.12 eV/Å and the next step promises under 0.03 eV, or once they are under 0.35 eV/Å and two steps have gained under 0.03 eV.", "check_against_measurements": {"summary": "This method failed its comparison with measurements on such contacts. Against published barriers of 12 compound contacts on Si and Ge, half of them sputtered nitrides and most with one reading, it was 0.30 eV off (root mean square). The difference between two contacts was 0.36 eV off, which is worse than the 0.26 eV of predicting none, and had the right sign in only 7 of 18 pairs that differ by 0.2 eV or more. Three of the nitrides, including the worst miss, had an amorphous layer at the interface, which the calculation lacks, but it fails without them too. SiGe and interface energies are unchecked. So these values are this method's, and aren't known to be a real contact's.", "properties": {}}, "known_limit": "Where our DFT code holds a lanthanide's 4f shell in the core, it uses pslibrary's PAW files with an added f projector. That projector was set by agreement with VASP, so a repeat in VASP isn't wholly independent.", "notes": ["the 4f electrons of Er are held in the core, as for a trivalent atom", "every interface is clean and at 0 K; the search lets the outer 3 to 4 Å of each crystal mix, which for a reactive metal can take up most or all of the contact, as that may be only 11 Å thick", "the search is short and can miss the lowest arrangement, and the barriers have no image lowering or band bending", "the k-mesh is shifted to leave out the zone's centre, so states at a band's very edge aren't sampled; a negative barrier means that the Fermi level lies in the band, and its size is rough", "VASP supplied the band edges' small steps from the k-mesh to the true extrema, and the spin–orbit shift", "the learned potential was given Y in place of Er"], "caution": "Some of these results are doubtful; see the notes after them.", "electron_barrier_eV": 0.39, "hole_barrier_eV": 0.73, "hse06_band_gap_eV": 1.12, "interface_energy_J_per_m2": 0.8, "interface_energy_with_no_reservoir_J_per_m2": 1.28, "values_are": "means over the cells", "cells_without_a_result": 0, "barrier_standard_error_eV": 0.14, "barrier_standard_error_is": "from these cells' scatter", "chemical_potentials_against_the_elements_eV": {"Si": 0.0, "Er": -1.06, "Bi": -1.06}, "cells": [{"contact_face": "(111)", "contact_strains_percent": [5.3, -3.1], "area_angstrom2": 103.6, "formula": "Bi24Er32Si112", "electron_barrier_eV": 0.24, "hole_barrier_eV": 0.88, "interface_energy_J_per_m2": 0.73, "k_mesh": [4, 2, 1], "largest_force_eV_per_angstrom": 0.027, "relaxation_settled": true, "thickest_mixed_layer_angstrom": 0.0, "contact_atoms": 56, "contact_atoms_over_3.6_angstrom_from_the_semiconductors": 36, "structure_from_the_learned_potential": {"lattice_angstrom": [[3.846, 7.693, 0.0], [-11.539, 3.846, 0.0], [-1.827, -2.135, 38.476]], "species": ["Bi", "Bi", "Bi", "Bi", "Bi", "Bi", "Er", "Er", "Er", "Er", "Er", "Er", "Er", "Si", "Si", "Si", "Si", "Si", "Si", "Si", "Si", "Si", "Si", "Si", "Si", "Si", "Si", "Si", "Si", "Si", "Si", "Si", "Si", "Si", "Si", "Si", "Si", "Si", "Si", "Si", "Si", "Si", "Si", "Si", "Si", "Si", "Si", "Si", "Si", "Si", "Si", "Si", "Si", "Si", "Si", "Si", "Si", "Si", "Si", "Si", "Si", "Si", "Si", "Si", "Si", "Si", "Si", "Si", "Si", "Si", "Si", "Si", "Si", "Si", "Si", "Si", "Si", "Si", "Si", "Si", "Si", "Si", "Si", "Si", "Si", "Si", "Si", "Si", "Si", "Si", "Si", "Si", "Si", "Si", "Si", "Si", "Si", "Si", "Si", "Si", "Si", "Si", "Si", "Si", "Si", "Si", "Si", "Si", "Si", "Si", "Si", "Si", "Si", "Si", "Si", "Si", "Si", "Si", "Si", "Si", "Si", "Si", "Si", "Si", "Si", "Er", "Er", "Er", "Er", "Er", "Er", "Er", "Bi", "Bi", "Bi", "Bi", "Bi", "Bi", "Er", "Er", "Er", "Er", "Er", "Er", "Bi", "Bi", "Bi", "Bi", "Bi", "Bi", "Er", "Er", "Er", "Er", "Er", "Er", "Bi", "Bi", "Bi", "Bi", "Bi", "Bi", "Er", "Er", "Er", "Er", "Er", "Er"], "cartesian_positions_angstrom": [[-9.584, 5.913, -13.929], [-2.489, 2.088, -13.85], [-5.111, 5.875, -13.824], [-3.304, 9.724, -13.639], [-0.515, 5.857, -13.601], [-7.689, 9.691, -13.6], [1.853, 7.645, -11.674], [-9.561, 3.832, -11.688], [-5.711, 3.885, -11.492], [-1.984, 7.718, -11.462], [-5.771, 7.821, -11.477], [1.916, 3.939, -11.466], [-1.894, 3.875, -11.36], [0.004, 1.87, -10.366], [-7.676, 5.793, -10.361], [-3.873, 1.901, -10.294], [-3.816, 5.81, -10.26], [-3.872, 9.67, -10.201], [-7.689, 9.683, -10.197], [0.038, 5.81, -10.182], [-9.607, 5.753, -8.92], [-1.91, 1.891, -8.895], [-5.775, 5.781, -8.882], [-1.913, 9.613, -8.828], [-1.916, 5.793, -8.808], [-5.774, 9.638, -8.788], [1.946, 5.793, -8.782], [-1.913, 3.826, -7.509], [-9.613, 7.667, -7.501], [-5.761, 3.862, -7.492], [-5.779, 7.686, -7.477], [-9.61, 3.88, -7.469], [1.928, 7.718, -7.451], [-1.93, 7.705, -7.449], [0.009, 0.013, -6.114], [0.005, 3.838, -6.138], [-7.682, 3.853, -6.126], [-7.701, 7.682, -6.126], [0.0, 7.7, -6.11], [-3.836, 3.846, -6.137], [-3.86, 7.69, -6.116], [0.0, 1.923, -4.76], [0.0, 5.77, -4.76], [-7.693, 5.77, -4.76], [-7.693, 9.616, -4.76], [-3.846, 1.923, -4.76], [-3.846, 5.77, -4.76], [-3.846, 9.616, -4.76], [-5.77, 9.616, -3.4], [-9.616, 5.77, -3.4], [-5.77, 1.923, -3.4], [-5.77, 5.77, -3.4], [1.923, 5.77, -3.4], [-1.923, 1.923, -3.4], [-1.923, 5.77, -3.4], [-9.616, 3.846, -2.04], [-9.616, 7.693, -2.04], [-5.77, 3.846, -2.04], [-5.77, 7.693, -2.04], [1.923, 7.693, -2.04], [-1.923, 3.846, -2.04], [-1.923, 7.693, -2.04], [-3.846, 7.693, -0.68], [-7.693, 3.846, -0.68], [0.0, 7.693, -0.68], [-3.846, 3.846, -0.68], [-7.693, 7.693, -0.68], [0.0, 0.0, -0.68], [0.0, 3.846, -0.68], [-3.846, 9.616, 0.68], [-7.693, 5.77, 0.68], [-3.846, 1.923, 0.68], [-3.846, 5.77, 0.68], [-7.693, 9.616, 0.68], [0.0, 1.923, 0.68], [0.0, 5.77, 0.68], [-1.923, 5.77, 2.04], [-5.77, 1.923, 2.04], [1.923, 5.77, 2.04], [-1.923, 1.923, 2.04], [-5.77, 5.77, 2.04], [-5.77, 9.616, 2.04], [-9.616, 5.77, 2.04], [-1.923, 7.693, 3.4], [-5.77, 3.846, 3.4], [1.923, 7.693, 3.4], [-1.923, 3.846, 3.4], [-5.77, 7.693, 3.4], [-9.616, 3.846, 3.4], [-9.616, 7.693, 3.4], [0.0, 3.846, 4.76], [0.0, 7.693, 4.76], [-7.693, 7.693, 4.76], [0.0, 0.0, 4.76], [-3.846, 3.846, 4.76], [-3.846, 7.693, 4.76], [-7.693, 3.846, 4.76], [-0.011, 5.765, 6.131], [-3.839, 1.923, 6.113], [-7.705, 9.604, 6.117], [0.01, 1.932, 6.121], [-3.855, 5.774, 6.138], [-3.855, 9.606, 6.111], [-7.694, 5.78, 6.134], [-1.924, 9.6, 7.443], [-5.78, 9.588, 7.458], [-1.915, 1.925, 7.463], [1.916, 5.739, 7.478], [-9.616, 5.793, 7.491], [-1.933, 5.768, 7.5], [-5.778, 5.797, 7.504], [-9.62, 3.825, 8.78], [-5.777, 3.824, 8.788], [1.936, 7.679, 8.796], [-1.917, 3.829, 8.856], [-1.928, 7.71, 8.851], [-9.615, 7.7, 8.914], [-5.782, 7.721, 8.909], [-7.713, 3.816, 10.178], [-7.681, 11.486, 10.19], [-3.884, 3.818, 10.218], [0.033, 7.682, 10.219], [-0.02, 3.822, 10.325], [-3.825, 7.753, 10.317], [-7.702, 7.737, 10.376], [-5.777, 5.748, 11.397], [-1.97, 5.751, 11.418], [-1.913, 1.847, 11.465], [-9.619, 5.681, 11.486], [-5.705, 1.96, 11.545], [1.848, 5.79, 11.633], [-5.743, 9.69, 11.693], [3.665, 7.642, 13.605], [-7.379, 3.81, 13.595], [-0.809, 7.589, 13.708], [-2.87, 3.79, 13.743], [-5.412, 7.58, 13.896], [1.665, 3.749, 13.92], [-7.67, 8.933, 15.612], [-9.579, 5.024, 15.607], [-2.516, 1.216, 15.542], [-3.177, 8.915, 15.544], [-0.627, 5.06, 15.582], [-5.116, 5.012, 15.568], [-7.392, 6.321, 17.426], [-5.449, 10.168, 17.434], [1.565, 6.352, 17.416], [-2.922, 6.338, 17.394], [-0.353, 2.475, 17.411], [-4.823, 2.463, 17.397], [3.78, 7.611, 19.238], [1.841, 3.761, 19.23], [-2.642, 3.769, 19.236], [-7.092, 3.755, 19.251], [-0.713, 7.615, 19.239], [-5.175, 7.598, 19.244], [-7.483, 8.866, 21.038], [-9.408, 5.042, 21.053], [-2.356, 1.203, 21.065], [-2.971, 8.871, 21.092], [-0.459, 5.06, 21.062], [-4.911, 5.064, 21.09], [-0.153, 2.507, 22.871], [1.78, 6.277, 22.869], [-2.722, 6.315, 22.975], [-7.238, 6.312, 22.901], [-4.622, 2.514, 22.925], [-5.287, 10.127, 22.875]]}, "structure_relaxed_in_r2scan": {"lattice_angstrom": [[3.846, 7.693, 0.0], [-11.539, 3.846, 0.0], [-1.842, -2.023, 38.143]], "species": ["Bi", "Bi", "Bi", "Bi", "Bi", "Bi", "Er", "Er", "Er", "Er", "Er", "Er", "Er", "Si", "Si", "Si", "Si", "Si", "Si", "Si", "Si", "Si", "Si", "Si", "Si", "Si", "Si", "Si", "Si", "Si", "Si", "Si", "Si", "Si", "Si", "Si", "Si", "Si", "Si", "Si", "Si", "Si", "Si", "Si", "Si", "Si", "Si", "Si", "Si", "Si", "Si", "Si", "Si", "Si", "Si", "Si", "Si", "Si", "Si", "Si", "Si", "Si", "Si", "Si", "Si", "Si", "Si", "Si", "Si", "Si", "Si", "Si", "Si", "Si", "Si", "Si", "Si", "Si", "Si", "Si", "Si", "Si", "Si", "Si", "Si", "Si", "Si", "Si", "Si", "Si", "Si", "Si", "Si", "Si", "Si", "Si", "Si", "Si", "Si", "Si", "Si", "Si", "Si", "Si", "Si", "Si", "Si", "Si", "Si", "Si", "Si", "Si", "Si", "Si", "Si", "Si", "Si", "Si", "Si", "Si", "Si", "Si", "Si", "Si", "Si", "Er", "Er", "Er", "Er", "Er", "Er", "Er", "Bi", "Bi", "Bi", "Bi", "Bi", "Bi", "Er", "Er", "Er", "Er", "Er", "Er", "Bi", "Bi", "Bi", "Bi", "Bi", "Bi", "Er", "Er", "Er", "Er", "Er", "Er", "Bi", "Bi", "Bi", "Bi", "Bi", "Bi", "Er", "Er", "Er", "Er", "Er", "Er"], "cartesian_positions_angstrom": [[-9.59, 5.845, -13.808], [-2.522, 2.019, -13.758], [-5.11, 5.813, -13.724], [-3.227, 9.678, -13.602], [-0.596, 5.83, -13.595], [-7.687, 9.662, -13.56], [1.879, 7.618, -11.621], [-9.604, 3.793, -11.604], [-5.764, 3.871, -11.442], [-1.939, 7.723, -11.459], [-5.766, 7.804, -11.471], [1.945, 3.936, -11.449], [-1.889, 3.888, -11.399], [-0.008, 1.878, -10.386], [-7.681, 5.794, -10.368], [-3.876, 1.904, -10.317], [-3.799, 5.814, -10.295], [-3.9, 9.646, -10.197], [-7.692, 9.653, -10.15], [0.062, 5.802, -10.188], [-9.618, 5.767, -8.937], [-1.92, 1.904, -8.921], [-5.762, 5.796, -8.908], [-1.926, 9.617, -8.857], [-1.906, 5.795, -8.84], [-5.779, 9.633, -8.769], [1.941, 5.791, -8.763], [-1.914, 3.832, -7.518], [-9.616, 7.664, -7.491], [-5.764, 3.87, -7.514], [-5.776, 7.682, -7.468], [-9.612, 3.892, -7.478], [1.928, 7.73, -7.459], [-1.924, 7.708, -7.466], [0.008, 0.018, -6.117], [-0.001, 3.836, -6.136], [-7.682, 3.858, -6.134], [-7.701, 7.677, -6.122], [0.001, 7.703, -6.116], [-3.839, 3.847, -6.146], [-3.85, 7.688, -6.119], [0.0, 1.923, -4.76], [0.0, 5.77, -4.76], [-7.693, 5.77, -4.76], [-7.693, 9.616, -4.76], [-3.846, 1.923, -4.76], [-3.846, 5.77, -4.76], [-3.846, 9.616, -4.76], [-5.77, 9.616, -3.4], [-9.616, 5.77, -3.4], [-5.77, 1.923, -3.4], [-5.77, 5.77, -3.4], [1.923, 5.77, -3.4], [-1.923, 1.923, -3.4], [-1.923, 5.77, -3.4], [-9.616, 3.846, -2.04], [-9.616, 7.693, -2.04], [-5.77, 3.846, -2.04], [-5.77, 7.693, -2.04], [1.923, 7.693, -2.04], [-1.923, 3.846, -2.04], [-1.923, 7.693, -2.04], [-3.846, 7.693, -0.68], [-7.693, 3.846, -0.68], [0.0, 7.693, -0.68], [-3.846, 3.846, -0.68], [-7.693, 7.693, -0.68], [0.0, 0.0, -0.68], [0.0, 3.846, -0.68], [-3.846, 9.616, 0.68], [-7.693, 5.77, 0.68], [-3.846, 1.923, 0.68], [-3.846, 5.77, 0.68], [-7.693, 9.616, 0.68], [0.0, 1.923, 0.68], [0.0, 5.77, 0.68], [-1.923, 5.77, 2.04], [-5.77, 1.923, 2.04], [1.923, 5.77, 2.04], [-1.923, 1.923, 2.04], [-5.77, 5.77, 2.04], [-5.77, 9.616, 2.04], [-9.616, 5.77, 2.04], [-1.923, 7.693, 3.4], [-5.77, 3.846, 3.4], [1.923, 7.693, 3.4], [-1.923, 3.846, 3.4], [-5.77, 7.693, 3.4], [-9.616, 3.846, 3.4], [-9.616, 7.693, 3.4], [0.0, 3.846, 4.76], [0.0, 7.693, 4.76], [-7.693, 7.693, 4.76], [0.0, 0.0, 4.76], [-3.846, 3.846, 4.76], [-3.846, 7.693, 4.76], [-7.693, 3.846, 4.76], [-0.01, 5.762, 6.146], [-3.844, 1.923, 6.124], [-7.701, 9.599, 6.128], [0.007, 1.937, 6.126], [-3.85, 5.773, 6.15], [-3.849, 9.602, 6.122], [-7.688, 5.783, 6.136], [-1.923, 9.594, 7.475], [-5.773, 9.577, 7.474], [-1.918, 1.926, 7.478], [1.92, 5.733, 7.5], [-9.613, 5.796, 7.489], [-1.93, 5.761, 7.532], [-5.776, 5.792, 7.52], [-9.623, 3.829, 8.771], [-5.789, 3.823, 8.829], [1.935, 7.681, 8.815], [-1.936, 3.819, 8.907], [-1.918, 7.701, 8.904], [-9.616, 7.685, 8.945], [-5.767, 7.709, 8.945], [-7.741, 3.811, 10.191], [-7.666, 11.499, 10.18], [-3.907, 3.804, 10.283], [0.057, 7.674, 10.266], [-0.021, 3.807, 10.367], [-3.824, 7.725, 10.371], [-7.689, 7.713, 10.402], [-5.806, 5.715, 11.449], [-1.939, 5.731, 11.461], [-1.911, 1.83, 11.497], [-9.631, 5.656, 11.508], [-5.742, 1.922, 11.547], [1.92, 5.779, 11.581], [-5.741, 9.696, 11.688], [3.636, 7.629, 13.61], [-7.306, 3.779, 13.623], [-0.865, 7.604, 13.712], [-2.813, 3.785, 13.731], [-5.395, 7.589, 13.842], [1.687, 3.771, 13.843], [-7.656, 8.933, 15.54], [-9.554, 5.05, 15.483], [-2.505, 1.224, 15.474], [-3.165, 8.92, 15.503], [-0.594, 5.066, 15.515], [-5.08, 5.033, 15.501], [-7.39, 6.343, 17.323], [-5.452, 10.202, 17.32], [1.583, 6.365, 17.324], [-2.907, 6.35, 17.32], [-0.332, 2.489, 17.315], [-4.812, 2.486, 17.311], [3.782, 7.639, 19.114], [1.844, 3.774, 19.104], [-2.638, 3.782, 19.104], [-7.114, 3.792, 19.116], [-0.713, 7.635, 19.111], [-5.197, 7.626, 19.106], [-7.498, 8.896, 20.894], [-9.423, 5.075, 20.9], [-2.364, 1.227, 20.894], [-3.001, 8.91, 20.898], [-0.462, 5.074, 20.902], [-4.94, 5.089, 20.907], [-0.2, 2.536, 22.717], [1.75, 6.337, 22.673], [-2.752, 6.354, 22.723], [-7.255, 6.351, 22.732], [-4.671, 2.539, 22.702], [-5.314, 10.185, 22.687]]}}, {"contact_face": "(111)", "contact_strains_percent": [4.4, 0.5], "area_angstrom2": 88.8, "formula": "Bi20Er25Si96", "electron_barrier_eV": 0.69, "hole_barrier_eV": 0.43, "interface_energy_J_per_m2": 0.74, "k_mesh": [4, 2, 1], "largest_force_eV_per_angstrom": 0.065, "relaxation_settled": true, "thickest_mixed_layer_angstrom": 0.0, "contact_atoms": 45, "contact_atoms_over_3.6_angstrom_from_the_semiconductors": 35, "structure_from_the_learned_potential": {"lattice_angstrom": [[-7.693, 0.0, 0.0], [-3.846, -11.539, 0.0], [-1.539, 3.451, 38.416]], "species": ["Bi", "Bi", "Bi", "Bi", "Bi", "Er", "Er", "Er", "Er", "Er", "Si", "Si", "Si", "Si", "Si", "Si", "Si", "Si", "Si", "Si", "Si", "Si", "Si", "Si", "Si", "Si", "Si", "Si", "Si", "Si", "Si", "Si", "Si", "Si", "Si", "Si", "Si", "Si", "Si", "Si", "Si", "Si", "Si", "Si", "Si", "Si", "Si", "Si", "Si", "Si", "Si", "Si", "Si", "Si", "Si", "Si", "Si", "Si", "Si", "Si", "Si", "Si", "Si", "Si", "Si", "Si", "Si", "Si", "Si", "Si", "Si", "Si", "Si", "Si", "Si", "Si", "Si", "Si", "Si", "Si", "Si", "Si", "Si", "Si", "Si", "Si", "Si", "Si", "Si", "Si", "Si", "Si", "Si", "Si", "Si", "Si", "Si", "Si", "Si", "Si", "Si", "Si", "Si", "Si", "Si", "Si", "Er", "Er", "Er", "Er", "Er", "Bi", "Bi", "Bi", "Bi", "Bi", "Er", "Er", "Er", "Er", "Er", "Bi", "Bi", "Bi", "Bi", "Bi", "Er", "Er", "Er", "Er", "Er", "Bi", "Bi", "Bi", "Bi", "Bi", "Er", "Er", "Er", "Er", "Er"], "cartesian_positions_angstrom": [[-8.72, -7.686, -13.869], [-1.077, -2.966, -13.823], [-4.922, -0.866, -13.824], [-4.928, -5.404, -13.75], [-4.932, -9.964, -13.743], [-2.126, -5.328, -12.162], [-9.817, -10.046, -12.161], [-6.232, -3.091, -11.89], [-2.392, -0.743, -11.889], [-6.316, -7.679, -11.849], [-7.604, -5.457, -10.374], [-7.601, -9.91, -10.374], [-3.834, -2.682, -10.146], [-7.68, -1.158, -10.145], [-3.898, -5.156, -10.022], [-3.892, -10.223, -10.017], [-9.514, -5.668, -8.921], [-9.51, -9.707, -8.918], [-5.757, -1.943, -8.861], [-1.912, -1.896, -8.861], [-5.845, -5.707, -8.833], [-5.841, -9.672, -8.832], [-9.597, -7.688, -7.615], [-5.758, -7.689, -7.525], [-5.709, -0.021, -7.476], [-1.865, -3.818, -7.477], [-1.989, -0.019, -7.428], [-5.837, -3.821, -7.428], [-7.699, -7.693, -6.167], [-7.705, -3.84, -6.064], [-3.815, -7.692, -6.174], [-3.841, -3.833, -6.148], [-3.857, -0.006, -6.064], [0.007, -0.014, -6.148], [-7.693, -5.77, -4.76], [-7.693, -1.923, -4.76], [-3.846, -5.77, -4.76], [-3.846, -1.923, -4.76], [-7.693, -9.616, -4.76], [-3.846, -9.616, -4.76], [-5.77, -9.616, -3.4], [-5.77, -5.77, -3.4], [-9.616, -9.616, -3.4], [-1.923, -5.77, -3.4], [-1.923, -1.923, -3.4], [-5.77, -1.923, -3.4], [-5.77, -7.693, -2.04], [-5.77, -3.846, -2.04], [-9.616, -7.693, -2.04], [-1.923, -3.846, -2.04], [-1.923, 0.0, -2.04], [-5.77, 0.0, -2.04], [0.0, 0.0, -0.68], [-3.846, -7.693, -0.68], [-3.846, 0.0, -0.68], [-7.693, -7.693, -0.68], [-7.693, -3.846, -0.68], [-3.846, -3.846, -0.68], [-3.846, -9.616, 0.68], [-3.846, -5.77, 0.68], [-7.693, -9.616, 0.68], [-7.693, -5.77, 0.68], [-7.693, -1.923, 0.68], [-3.846, -1.923, 0.68], [-5.77, -1.923, 2.04], [-9.616, -9.616, 2.04], [-1.923, -1.923, 2.04], [-5.77, -9.616, 2.04], [-5.77, -5.77, 2.04], [-1.923, -5.77, 2.04], [-5.77, 0.0, 3.4], [-9.616, -7.693, 3.4], [-1.923, 0.0, 3.4], [-5.77, -7.693, 3.4], [-5.77, -3.846, 3.4], [-1.923, -3.846, 3.4], [-3.846, -3.846, 4.76], [-3.846, 0.0, 4.76], [-7.693, -3.846, 4.76], [0.0, 0.0, 4.76], [-3.846, -7.693, 4.76], [-7.693, -7.693, 4.76], [-3.879, -1.924, 6.174], [-7.701, -9.603, 6.147], [-7.684, -1.924, 6.168], [-3.836, -9.611, 6.061], [-3.853, -5.784, 6.147], [-7.681, -5.776, 6.062], [-5.704, -9.594, 7.424], [-9.549, -5.798, 7.426], [-5.829, -5.797, 7.474], [-9.678, -9.596, 7.474], [-1.935, -1.925, 7.524], [-5.785, -1.927, 7.618], [-1.848, -3.912, 8.827], [-5.694, -11.479, 8.83], [-9.63, -7.676, 8.857], [-5.782, -7.718, 8.858], [-9.716, -11.446, 8.919], [-5.869, -3.949, 8.92], [-7.641, -10.923, 10.016], [-3.793, -4.463, 10.02], [-7.708, -8.454, 10.141], [-3.86, -6.938, 10.142], [-7.783, -4.157, 10.37], [-3.936, -11.246, 10.372], [-1.373, -1.935, 11.853], [-5.31, -8.883, 11.88], [-9.161, -6.518, 11.887], [-9.415, -11.108, 12.158], [-5.569, -4.294, 12.16], [-6.619, -11.191, 13.747], [-2.774, -4.21, 13.752], [-6.626, -6.652, 13.82], [-10.474, -8.751, 13.82], [-6.668, -1.929, 13.865], [-3.99, -1.93, 15.575], [-4.066, -11.109, 15.629], [-7.868, -8.929, 15.607], [-4.021, -6.474, 15.612], [-7.91, -4.285, 15.627], [-9.152, -11.184, 17.409], [-5.291, -8.824, 17.412], [-9.125, -6.575, 17.405], [-5.307, -4.213, 17.411], [-1.422, -1.929, 17.398], [-2.694, -4.24, 19.187], [-6.539, -1.924, 19.227], [-6.546, -11.171, 19.193], [-10.387, -8.852, 19.206], [-6.534, -6.534, 19.219], [-3.934, -1.954, 21.005], [-3.964, -11.128, 21.01], [-7.798, -8.882, 21.002], [-3.935, -6.52, 21.008], [-7.817, -4.236, 21.017], [-9.012, -6.595, 22.781], [-5.242, -4.235, 22.842], [-1.321, -1.881, 22.784], [-9.06, -11.231, 22.798], [-5.216, -8.774, 22.807]]}, "structure_relaxed_in_r2scan": {"lattice_angstrom": [[-7.693, 0.0, 0.0], [-3.846, -11.539, 0.0], [-1.546, 3.452, 38.195]], "species": ["Bi", "Bi", "Bi", "Bi", "Bi", "Er", "Er", "Er", "Er", "Er", "Si", "Si", "Si", "Si", "Si", "Si", "Si", "Si", "Si", "Si", "Si", "Si", "Si", "Si", "Si", "Si", "Si", "Si", "Si", "Si", "Si", "Si", "Si", "Si", "Si", "Si", "Si", "Si", "Si", "Si", "Si", "Si", "Si", "Si", "Si", "Si", "Si", "Si", "Si", "Si", "Si", "Si", "Si", "Si", "Si", "Si", "Si", "Si", "Si", "Si", "Si", "Si", "Si", "Si", "Si", "Si", "Si", "Si", "Si", "Si", "Si", "Si", "Si", "Si", "Si", "Si", "Si", "Si", "Si", "Si", "Si", "Si", "Si", "Si", "Si", "Si", "Si", "Si", "Si", "Si", "Si", "Si", "Si", "Si", "Si", "Si", "Si", "Si", "Si", "Si", "Si", "Si", "Si", "Si", "Si", "Si", "Er", "Er", "Er", "Er", "Er", "Bi", "Bi", "Bi", "Bi", "Bi", "Er", "Er", "Er", "Er", "Er", "Bi", "Bi", "Bi", "Bi", "Bi", "Er", "Er", "Er", "Er", "Er", "Bi", "Bi", "Bi", "Bi", "Bi", "Er", "Er", "Er", "Er", "Er"], "cartesian_positions_angstrom": [[-8.763, -7.688, -13.775], [-1.078, -2.992, -13.78], [-4.922, -0.845, -13.783], [-4.937, -5.41, -13.693], [-4.935, -9.968, -13.689], [-2.129, -5.307, -12.112], [-9.818, -10.072, -12.11], [-6.245, -3.085, -11.881], [-2.401, -0.756, -11.879], [-6.353, -7.688, -11.809], [-7.592, -5.422, -10.368], [-7.591, -9.954, -10.368], [-3.835, -2.662, -10.161], [-7.682, -1.183, -10.164], [-3.902, -5.151, -10.023], [-3.901, -10.232, -10.022], [-9.517, -5.676, -8.923], [-9.516, -9.706, -8.922], [-5.771, -1.957, -8.864], [-1.922, -1.888, -8.864], [-5.835, -5.706, -8.825], [-5.834, -9.677, -8.825], [-9.594, -7.692, -7.626], [-5.759, -7.692, -7.527], [-5.709, -0.026, -7.492], [-1.863, -3.818, -7.491], [-1.986, -0.025, -7.428], [-5.833, -3.82, -7.427], [-7.702, -7.692, -6.17], [-7.708, -3.837, -6.066], [-3.812, -7.692, -6.176], [-3.836, -3.83, -6.149], [-3.862, -0.01, -6.066], [0.01, -0.016, -6.149], [-7.693, -5.77, -4.76], [-7.693, -1.923, -4.76], [-3.846, -5.77, -4.76], [-3.846, -1.923, -4.76], [-7.693, -9.616, -4.76], [-3.846, -9.616, -4.76], [-5.77, -9.616, -3.4], [-5.77, -5.77, -3.4], [-9.616, -9.616, -3.4], [-1.923, -5.77, -3.4], [-1.923, -1.923, -3.4], [-5.77, -1.923, -3.4], [-5.77, -7.693, -2.04], [-5.77, -3.846, -2.04], [-9.616, -7.693, -2.04], [-1.923, -3.846, -2.04], [-1.923, 0.0, -2.04], [-5.77, 0.0, -2.04], [0.0, 0.0, -0.68], [-3.846, -7.693, -0.68], [-3.846, 0.0, -0.68], [-7.693, -7.693, -0.68], [-7.693, -3.846, -0.68], [-3.846, -3.846, -0.68], [-3.846, -9.616, 0.68], [-3.846, -5.77, 0.68], [-7.693, -9.616, 0.68], [-7.693, -5.77, 0.68], [-7.693, -1.923, 0.68], [-3.846, -1.923, 0.68], [-5.77, -1.923, 2.04], [-9.616, -9.616, 2.04], [-1.923, -1.923, 2.04], [-5.77, -9.616, 2.04], [-5.77, -5.77, 2.04], [-1.923, -5.77, 2.04], [-5.77, 0.0, 3.4], [-9.616, -7.693, 3.4], [-1.923, 0.0, 3.4], [-5.77, -7.693, 3.4], [-5.77, -3.846, 3.4], [-1.923, -3.846, 3.4], [-3.846, -3.846, 4.76], [-3.846, 0.0, 4.76], [-7.693, -3.846, 4.76], [0.0, 0.0, 4.76], [-3.846, -7.693, 4.76], [-7.693, -7.693, 4.76], [-3.879, -1.924, 6.182], [-7.702, -9.6, 6.154], [-7.683, -1.924, 6.175], [-3.83, -9.607, 6.07], [-3.856, -5.786, 6.153], [-7.677, -5.779, 6.07], [-5.706, -9.592, 7.436], [-9.552, -5.795, 7.435], [-5.83, -5.798, 7.498], [-9.676, -9.591, 7.499], [-1.932, -1.925, 7.537], [-5.791, -1.925, 7.636], [-1.858, -3.911, 8.839], [-5.704, -11.478, 8.84], [-9.613, -7.659, 8.874], [-5.768, -7.729, 8.873], [-9.713, -11.448, 8.937], [-5.866, -3.942, 8.938], [-7.637, -10.921, 10.042], [-3.79, -4.468, 10.043], [-7.701, -8.428, 10.177], [-3.855, -6.959, 10.175], [-7.792, -4.19, 10.388], [-3.946, -11.206, 10.389], [-1.33, -1.93, 11.856], [-5.291, -8.863, 11.907], [-9.141, -6.53, 11.909], [-9.409, -11.084, 12.144], [-5.56, -4.31, 12.146], [-6.6, -11.186, 13.746], [-2.751, -4.208, 13.751], [-6.614, -6.624, 13.827], [-10.462, -8.773, 13.83], [-6.616, -1.929, 13.828], [-3.988, -1.929, 15.539], [-4.054, -11.13, 15.598], [-7.858, -8.901, 15.568], [-4.013, -6.492, 15.566], [-7.899, -4.271, 15.6], [-9.136, -11.175, 17.366], [-5.278, -8.836, 17.366], [-9.124, -6.562, 17.364], [-5.29, -4.22, 17.369], [-1.427, -1.929, 17.359], [-2.699, -4.239, 19.143], [-6.536, -1.926, 19.144], [-6.546, -11.161, 19.144], [-10.388, -8.852, 19.144], [-6.537, -6.542, 19.144], [-3.945, -1.946, 20.913], [-3.96, -11.141, 20.92], [-7.807, -8.868, 20.919], [-3.946, -6.528, 20.915], [-7.809, -4.235, 20.926], [-9.027, -6.573, 22.675], [-5.246, -4.236, 22.734], [-1.336, -1.894, 22.673], [-9.071, -11.216, 22.704], [-5.226, -8.8, 22.702]]}}, {"contact_face": "(111)", "contact_strains_percent": [0.5, -0.6], "area_angstrom2": 118.4, "formula": "Bi21Er28Si128", "electron_barrier_eV": 0.53, "hole_barrier_eV": 0.59, "interface_energy_J_per_m2": 0.73, "rough_electron_barriers_at_the_semiconductors_upper_and_lower_faces_from_the_field_in_its_middle_eV": [0.69, 0.36], "k_mesh": [4, 2, 1], "largest_force_eV_per_angstrom": 0.064, "relaxation_settled": true, "thickest_mixed_layer_angstrom": 0.0, "contact_atoms": 49, "contact_atoms_over_3.6_angstrom_from_the_semiconductors": 35, "structure_from_the_learned_potential": {"lattice_angstrom": [[-7.693, 0.0, 0.0], [-3.846, -15.386, 0.0], [4.412, 7.684, 35.125]], "species": ["Bi", "Bi", "Bi", "Bi", "Bi", "Bi", "Bi", "Er", "Er", "Er", "Er", "Er", "Er", "Er", "Si", "Si", "Si", "Si", "Si", "Si", "Si", "Si", "Si", "Si", "Si", "Si", "Si", "Si", "Si", "Si", "Si", "Si", "Si", "Si", "Si", "Si", "Si", "Si", "Si", "Si", "Si", "Si", "Si", "Si", "Si", "Si", "Si", "Si", "Si", "Si", "Si", "Si", "Si", "Si", "Si", "Si", "Si", "Si", "Si", "Si", "Si", "Si", "Si", "Si", "Si", "Si", "Si", "Si", "Si", "Si", "Si", "Si", "Si", "Si", "Si", "Si", "Si", "Si", "Si", "Si", "Si", "Si", "Si", "Si", "Si", "Si", "Si", "Si", "Si", "Si", "Si", "Si", "Si", "Si", "Si", "Si", "Si", "Si", "Si", "Si", "Si", "Si", "Si", "Si", "Si", "Si", "Si", "Si", "Si", "Si", "Si", "Si", "Si", "Si", "Si", "Si", "Si", "Si", "Si", "Si", "Si", "Si", "Si", "Si", "Si", "Si", "Si", "Si", "Si", "Si", "Si", "Si", "Si", "Si", "Si", "Si", "Si", "Si", "Si", "Si", "Si", "Si", "Er", "Er", "Er", "Er", "Er", "Er", "Er", "Bi", "Bi", "Bi", "Bi", "Bi", "Bi", "Bi", "Er", "Er", "Er", "Er", "Er", "Er", "Er", "Bi", "Bi", "Bi", "Bi", "Bi", "Bi", "Bi", "Er", "Er", "Er", "Er", "Er", "Er", "Er"], "cartesian_positions_angstrom": [[-8.691, -14.222, -13.947], [-0.997, -1.16, -13.948], [-4.746, -7.691, -13.896], [-4.765, -3.256, -13.89], [-4.769, -12.126, -13.894], [-8.685, -9.97, -13.752], [-8.683, -5.412, -13.755], [-6.07, -14.356, -12.184], [-6.072, -1.029, -12.185], [-5.931, -9.884, -12.128], [-5.93, -5.498, -12.126], [-2.208, -7.686, -11.824], [-2.362, -3.155, -11.834], [-10.065, -12.225, -11.837], [-3.698, -5.503, -10.376], [-3.698, -9.87, -10.378], [-3.85, -1.106, -10.209], [-3.85, -14.274, -10.208], [-7.842, -1.434, -10.084], [-7.839, -13.95, -10.082], [-7.65, -6.459, -10.037], [-7.644, -8.89, -10.045], [-5.61, -5.796, -8.93], [-5.61, -9.575, -8.934], [-5.79, -1.801, -8.899], [-5.789, -13.577, -8.898], [-1.917, -5.806, -8.858], [-9.603, -9.568, -8.867], [-2.042, -1.834, -8.769], [-9.734, -13.547, -8.77], [-5.762, -11.549, -7.607], [-5.763, -3.825, -7.604], [-5.653, -7.688, -7.499], [-1.918, -3.847, -7.519], [-9.607, -11.528, -7.525], [-1.948, -7.691, -7.428], [-5.819, -15.354, -7.371], [-5.818, -0.024, -7.371], [-3.887, 0.004, -6.063], [-7.667, -11.556, -6.167], [-7.644, -7.692, -6.16], [-0.041, -0.003, -6.063], [-3.858, -11.536, -6.168], [-3.82, -7.692, -6.064], [-3.86, -3.848, -6.165], [-7.669, -3.828, -6.165], [-7.693, -13.462, -4.76], [-7.693, -9.616, -4.76], [-7.693, -5.77, -4.76], [-3.846, -13.462, -4.76], [-3.846, -9.616, -4.76], [-3.846, -5.77, -4.76], [-3.846, -1.923, -4.76], [-7.693, -1.923, -4.76], [-1.923, -1.923, -3.4], [-5.77, -13.462, -3.4], [-5.77, -9.616, -3.4], [-5.77, -1.923, -3.4], [-9.616, -13.462, -3.4], [-9.616, -9.616, -3.4], [-1.923, -5.77, -3.4], [-5.77, -5.77, -3.4], [-1.923, 0.0, -2.04], [-5.77, -11.539, -2.04], [-5.77, -7.693, -2.04], [-5.77, 0.0, -2.04], [-9.616, -11.539, -2.04], [-9.616, -7.693, -2.04], [-1.923, -3.846, -2.04], [-5.77, -3.846, -2.04], [-7.693, -3.846, -0.68], [0.0, 0.0, -0.68], [-3.846, -11.539, -0.68], [-3.846, -3.846, -0.68], [-3.846, 0.0, -0.68], [-7.693, -11.539, -0.68], [-7.693, -7.693, -0.68], [-3.846, -7.693, -0.68], [-7.693, -1.923, 0.68], [-3.846, -13.462, 0.68], [-3.846, -9.616, 0.68], [-3.846, -1.923, 0.68], [-7.693, -13.462, 0.68], [-7.693, -9.616, 0.68], [-7.693, -5.77, 0.68], [-3.846, -5.77, 0.68], [-5.77, -5.77, 2.04], [-5.77, -1.923, 2.04], [-9.616, -13.462, 2.04], [-1.923, -5.77, 2.04], [-1.923, -1.923, 2.04], [-5.77, -13.462, 2.04], [-5.77, -9.616, 2.04], [-9.616, -9.616, 2.04], [-5.77, -3.846, 3.4], [-5.77, 0.0, 3.4], [-9.616, -11.539, 3.4], [-1.923, -3.846, 3.4], [-1.923, 0.0, 3.4], [-5.77, -11.539, 3.4], [-5.77, -7.693, 3.4], [-9.616, -7.693, 3.4], [-3.846, -7.693, 4.76], [-3.846, -3.846, 4.76], [-3.846, 0.0, 4.76], [-7.693, -7.693, 4.76], [-7.693, -3.846, 4.76], [0.0, 0.0, 4.76], [-3.846, -11.539, 4.76], [-7.693, -11.539, 4.76], [-3.868, -5.788, 6.141], [-3.873, -1.934, 6.161], [-7.72, -13.454, 6.16], [-7.687, -5.776, 6.06], [-7.661, -1.929, 6.149], [-3.815, -13.458, 6.147], [-3.842, -9.611, 6.06], [-7.715, -9.6, 6.14], [-5.72, -9.58, 7.409], [-1.873, -5.813, 7.41], [-5.759, -13.458, 7.466], [-1.912, -1.931, 7.468], [-5.839, -5.794, 7.476], [-9.687, -9.6, 7.475], [-9.622, -13.455, 7.605], [-5.774, -1.94, 7.607], [-1.852, -3.912, 8.769], [-5.695, -11.482, 8.771], [-5.712, -15.387, 8.838], [-5.806, -7.717, 8.854], [-1.96, -7.679, 8.852], [-9.71, -11.445, 8.92], [-5.868, -3.951, 8.923], [-9.603, -15.39, 9.009], [-3.778, -4.436, 10.017], [-7.622, -10.956, 10.015], [-7.738, -8.466, 10.13], [-3.89, -6.929, 10.129], [-3.68, 0.003, 10.27], [-7.812, -4.246, 10.318], [-3.961, -11.155, 10.317], [-0.075, -0.004, 10.341], [-1.719, -2.171, 11.708], [-5.563, -13.227, 11.71], [-5.379, -8.844, 11.874], [-9.232, -6.56, 11.881], [-5.624, -4.418, 12.138], [-9.468, -10.994, 12.136], [-5.611, -0.013, 12.19], [-6.738, -11.03, 13.81], [-2.893, -4.371, 13.809], [-6.759, -6.686, 13.848], [-2.911, -8.724, 13.849], [-2.876, -0.007, 13.852], [-6.888, -2.218, 13.885], [-10.733, -13.19, 13.886], [-4.23, -10.983, 15.73], [-8.052, -8.851, 15.677], [-4.206, -6.553, 15.673], [-0.377, -0.01, 15.775], [-8.058, -13.203, 15.648], [-8.078, -4.421, 15.731], [-4.213, -2.2, 15.647], [-5.521, -8.795, 17.527], [-1.677, -6.607, 17.528], [-5.504, -4.398, 17.542], [-5.529, -13.216, 17.586], [-9.35, -11.004, 17.543], [-1.683, -2.187, 17.586], [-5.469, -0.008, 17.569], [-10.608, -13.187, 19.375], [-6.789, -11.032, 19.402], [-2.977, -8.772, 19.341], [-6.762, -2.215, 19.376], [-2.997, -0.008, 19.519], [-6.823, -6.629, 19.339], [-2.946, -4.37, 19.402]]}, "structure_relaxed_in_r2scan": {"lattice_angstrom": [[-7.693, 0.0, 0.0], [-3.846, -15.386, 0.0], [4.46, 7.674, 34.913]], "species": ["Bi", "Bi", "Bi", "Bi", "Bi", "Bi", "Bi", "Er", "Er", "Er", "Er", "Er", "Er", "Er", "Si", "Si", "Si", "Si", "Si", "Si", "Si", "Si", "Si", "Si", "Si", "Si", "Si", "Si", "Si", "Si", "Si", "Si", "Si", "Si", "Si", "Si", "Si", "Si", "Si", "Si", "Si", "Si", "Si", "Si", "Si", "Si", "Si", "Si", "Si", "Si", "Si", "Si", "Si", "Si", "Si", "Si", "Si", "Si", "Si", "Si", "Si", "Si", "Si", "Si", "Si", "Si", "Si", "Si", "Si", "Si", "Si", "Si", "Si", "Si", "Si", "Si", "Si", "Si", "Si", "Si", "Si", "Si", "Si", "Si", "Si", "Si", "Si", "Si", "Si", "Si", "Si", "Si", "Si", "Si", "Si", "Si", "Si", "Si", "Si", "Si", "Si", "Si", "Si", "Si", "Si", "Si", "Si", "Si", "Si", "Si", "Si", "Si", "Si", "Si", "Si", "Si", "Si", "Si", "Si", "Si", "Si", "Si", "Si", "Si", "Si", "Si", "Si", "Si", "Si", "Si", "Si", "Si", "Si", "Si", "Si", "Si", "Si", "Si", "Si", "Si", "Si", "Si", "Er", "Er", "Er", "Er", "Er", "Er", "Er", "Bi", "Bi", "Bi", "Bi", "Bi", "Bi", "Bi", "Er", "Er", "Er", "Er", "Er", "Er", "Er", "Bi", "Bi", "Bi", "Bi", "Bi", "Bi", "Bi", "Er", "Er", "Er", "Er", "Er", "Er", "Er"], "cartesian_positions_angstrom": [[-8.697, -14.225, -13.906], [-1.005, -1.151, -13.906], [-4.758, -7.685, -13.868], [-4.834, -3.252, -13.82], [-4.835, -12.121, -13.817], [-8.686, -9.956, -13.703], [-8.686, -5.417, -13.704], [-6.078, -14.39, -12.169], [-6.078, -0.986, -12.169], [-5.928, -9.823, -12.105], [-5.928, -5.547, -12.105], [-2.232, -7.688, -11.852], [-2.407, -3.176, -11.86], [-10.101, -12.199, -11.86], [-3.691, -5.52, -10.38], [-3.692, -9.86, -10.38], [-3.844, -1.114, -10.223], [-3.844, -14.266, -10.223], [-7.829, -1.428, -10.087], [-7.829, -13.95, -10.087], [-7.653, -6.477, -10.059], [-7.659, -8.938, -10.051], [-5.62, -5.798, -8.937], [-5.62, -9.59, -8.934], [-5.786, -1.789, -8.89], [-5.785, -13.595, -8.888], [-1.912, -5.815, -8.861], [-9.612, -9.573, -8.853], [-2.035, -1.841, -8.787], [-9.728, -13.543, -8.787], [-5.759, -11.556, -7.608], [-5.761, -3.83, -7.612], [-5.656, -7.693, -7.519], [-1.908, -3.857, -7.522], [-9.603, -11.53, -7.517], [-1.958, -7.692, -7.435], [-5.807, -15.371, -7.373], [-5.806, -0.014, -7.374], [-3.878, 0.007, -6.061], [-7.665, -11.561, -6.162], [-7.647, -7.692, -6.17], [-0.03, -0.007, -6.061], [-3.858, -11.54, -6.167], [-3.834, -7.692, -6.068], [-3.857, -3.846, -6.17], [-7.665, -3.824, -6.163], [-7.693, -13.462, -4.76], [-7.693, -9.616, -4.76], [-7.693, -5.77, -4.76], [-3.846, -13.462, -4.76], [-3.846, -9.616, -4.76], [-3.846, -5.77, -4.76], [-3.846, -1.923, -4.76], [-7.693, -1.923, -4.76], [-1.923, -1.923, -3.4], [-5.77, -13.462, -3.4], [-5.77, -9.616, -3.4], [-5.77, -1.923, -3.4], [-9.616, -13.462, -3.4], [-9.616, -9.616, -3.4], [-1.923, -5.77, -3.4], [-5.77, -5.77, -3.4], [-1.923, 0.0, -2.04], [-5.77, -11.539, -2.04], [-5.77, -7.693, -2.04], [-5.77, 0.0, -2.04], [-9.616, -11.539, -2.04], [-9.616, -7.693, -2.04], [-1.923, -3.846, -2.04], [-5.77, -3.846, -2.04], [-7.693, -3.846, -0.68], [0.0, 0.0, -0.68], [-3.846, -11.539, -0.68], [-3.846, -3.846, -0.68], [-3.846, 0.0, -0.68], [-7.693, -11.539, -0.68], [-7.693, -7.693, -0.68], [-3.846, -7.693, -0.68], [-7.693, -1.923, 0.68], [-3.846, -13.462, 0.68], [-3.846, -9.616, 0.68], [-3.846, -1.923, 0.68], [-7.693, -13.462, 0.68], [-7.693, -9.616, 0.68], [-7.693, -5.77, 0.68], [-3.846, -5.77, 0.68], [-5.77, -5.77, 2.04], [-5.77, -1.923, 2.04], [-9.616, -13.462, 2.04], [-1.923, -5.77, 2.04], [-1.923, -1.923, 2.04], [-5.77, -13.462, 2.04], [-5.77, -9.616, 2.04], [-9.616, -9.616, 2.04], [-5.77, -3.846, 3.4], [-5.77, 0.0, 3.4], [-9.616, -11.539, 3.4], [-1.923, -3.846, 3.4], [-1.923, 0.0, 3.4], [-5.77, -11.539, 3.4], [-5.77, -7.693, 3.4], [-9.616, -7.693, 3.4], [-3.846, -7.693, 4.76], [-3.846, -3.846, 4.76], [-3.846, 0.0, 4.76], [-7.693, -7.693, 4.76], [-7.693, -3.846, 4.76], [0.0, 0.0, 4.76], [-3.846, -11.539, 4.76], [-7.693, -11.539, 4.76], [-3.871, -5.786, 6.145], [-3.876, -1.932, 6.162], [-7.722, -13.454, 6.162], [-7.685, -5.778, 6.067], [-7.664, -1.928, 6.15], [-3.818, -13.457, 6.149], [-3.838, -9.607, 6.067], [-7.717, -9.599, 6.146], [-5.723, -9.58, 7.418], [-1.878, -5.808, 7.419], [-5.762, -13.453, 7.477], [-1.916, -1.933, 7.479], [-5.841, -5.798, 7.497], [-9.688, -9.587, 7.499], [-9.628, -13.451, 7.615], [-5.781, -1.934, 7.616], [-1.863, -3.91, 8.79], [-5.709, -11.477, 8.789], [-5.717, -15.385, 8.844], [-5.793, -7.729, 8.869], [-1.948, -7.656, 8.872], [-9.709, -11.445, 8.932], [-5.864, -3.94, 8.932], [-9.585, -15.384, 9.021], [-3.78, -4.428, 10.042], [-7.625, -10.951, 10.042], [-7.734, -8.436, 10.165], [-3.892, -6.947, 10.168], [-3.672, 0.016, 10.305], [-7.816, -4.212, 10.341], [-3.971, -11.182, 10.342], [-0.084, -0.007, 10.357], [-1.732, -2.16, 11.76], [-5.57, -13.24, 11.767], [-5.376, -8.842, 11.897], [-9.225, -6.561, 11.901], [-5.593, -4.419, 12.126], [-9.443, -11.007, 12.125], [-5.609, -0.012, 12.199], [-6.737, -11.032, 13.806], [-2.887, -4.37, 13.807], [-6.743, -6.668, 13.826], [-2.893, -8.745, 13.821], [-2.878, -0.011, 13.874], [-6.838, -2.224, 13.866], [-10.684, -13.191, 13.872], [-4.232, -10.988, 15.659], [-8.041, -8.842, 15.611], [-4.19, -6.568, 15.607], [-0.378, -0.014, 15.698], [-8.037, -13.206, 15.623], [-8.077, -4.42, 15.661], [-4.194, -2.203, 15.622], [-5.505, -8.797, 17.446], [-1.657, -6.612, 17.447], [-5.494, -4.412, 17.457], [-5.483, -13.214, 17.511], [-9.342, -10.999, 17.456], [-1.638, -2.199, 17.512], [-5.475, -0.01, 17.514], [-10.569, -13.174, 19.269], [-6.789, -11.042, 19.27], [-2.948, -8.792, 19.217], [-6.723, -2.236, 19.268], [-2.971, -0.012, 19.364], [-6.796, -6.617, 19.218], [-2.944, -4.368, 19.272]]}}, {"contact_face": "(110)", "contact_strains_percent": [6.6, 0.5], "area_angstrom2": 88.8, "formula": "Bi20Er23Si109", "electron_barrier_eV": 0.09, "hole_barrier_eV": 1.03, "interface_energy_J_per_m2": 1.01, "k_mesh": [4, 2, 1], "largest_force_eV_per_angstrom": 0.094, "relaxation_settled": true, "thickest_mixed_layer_angstrom": 1.3, "contact_atoms": 43, "contact_atoms_over_3.6_angstrom_from_the_semiconductors": 28, "structure_from_the_learned_potential": {"lattice_angstrom": [[7.693, 0.0, 0.0], [0.0, 11.539, 0.0], [-0.003, 1.911, 40.408]], "species": ["Er", "Bi", "Bi", "Bi", "Er", "Er", "Bi", "Bi", "Er", "Er", "Er", "Si", "Er", "Si", "Si", "Si", "Si", "Si", "Si", "Si", "Si", "Si", "Si", "Si", "Si", "Si", "Si", "Si", "Si", "Si", "Si", "Si", "Si", "Si", "Si", "Si", "Si", "Si", "Si", "Si", "Si", "Si", "Si", "Si", "Si", "Si", "Si", "Si", "Si", "Si", "Si", "Si", "Si", "Si", "Si", "Si", "Si", "Si", "Si", "Si", "Si", "Si", "Si", "Si", "Si", "Si", "Si", "Si", "Si", "Si", "Si", "Si", "Si", "Si", "Si", "Si", "Si", "Si", "Si", "Si", "Si", "Si", "Si", "Si", "Si", "Si", "Si", "Si", "Si", "Si", "Si", "Si", "Si", "Si", "Si", "Si", "Si", "Si", "Si", "Si", "Si", "Si", "Si", "Si", "Si", "Si", "Si", "Si", "Si", "Si", "Si", "Si", "Si", "Si", "Si", "Si", "Si", "Si", "Si", "Si", "Si", "Er", "Bi", "Er", "Er", "Er", "Bi", "Bi", "Bi", "Bi", "Bi", "Er", "Er", "Er", "Er", "Bi", "Er", "Bi", "Er", "Bi", "Er", "Bi", "Er", "Bi", "Er", "Bi", "Er", "Bi", "Er", "Bi", "Er", "Bi"], "cartesian_positions_angstrom": [[1.928, 5.779, -15.931], [4.493, 7.714, -15.849], [7.052, 3.841, -15.851], [1.926, 11.547, -15.681], [6.897, 9.855, -15.679], [4.65, 1.702, -15.679], [0.596, 7.848, -13.759], [3.246, 3.712, -13.762], [5.771, 5.774, -13.731], [3.37, 9.608, -13.569], [0.481, 1.946, -13.568], [5.77, 11.548, -13.373], [1.92, 5.78, -11.979], [3.916, 0.104, -11.773], [7.633, 11.445, -11.775], [7.073, 3.935, -11.563], [4.476, 7.613, -11.563], [4.57, 3.902, -11.378], [6.974, 7.648, -11.374], [7.603, 1.884, -10.342], [3.946, 9.663, -10.339], [3.944, 1.907, -10.259], [7.6, 9.645, -10.258], [3.998, 5.814, -10.05], [7.548, 5.733, -10.047], [1.91, 1.946, -9.007], [1.942, 9.596, -9.009], [5.789, 1.88, -8.821], [5.758, 9.672, -8.818], [1.926, 5.77, -8.825], [5.773, 5.776, -8.564], [1.926, 11.539, -7.604], [1.923, 7.741, -7.529], [1.928, 3.8, -7.528], [5.771, 11.546, -7.432], [5.777, 3.769, -7.405], [5.765, 7.78, -7.403], [3.814, 0.004, -6.141], [3.826, 3.831, -6.113], [3.818, 7.705, -6.11], [0.035, -0.002, -6.142], [0.031, 3.835, -6.111], [0.024, 7.709, -6.114], [3.846, 1.923, -4.76], [3.846, 5.77, -4.76], [3.846, 9.616, -4.76], [0.0, 1.923, -4.76], [0.0, 5.77, -4.76], [0.0, 9.616, -4.76], [5.77, 9.616, -3.4], [5.77, 1.923, -3.4], [5.77, 5.77, -3.4], [1.923, 9.616, -3.4], [1.923, 1.923, -3.4], [1.923, 5.77, -3.4], [5.77, 11.539, -2.04], [5.77, 3.846, -2.04], [5.77, 7.693, -2.04], [1.923, 11.539, -2.04], [1.923, 3.846, -2.04], [1.923, 7.693, -2.04], [0.0, 7.693, -0.68], [0.0, 0.0, -0.68], [0.0, 3.846, -0.68], [3.846, 7.693, -0.68], [3.846, 0.0, -0.68], [3.846, 3.846, -0.68], [0.0, 9.616, 0.68], [0.0, 1.923, 0.68], [0.0, 5.77, 0.68], [3.846, 9.616, 0.68], [3.846, 1.923, 0.68], [3.846, 5.77, 0.68], [1.923, 5.77, 2.04], [1.923, 9.616, 2.04], [1.923, 1.923, 2.04], [5.77, 5.77, 2.04], [5.77, 9.616, 2.04], [5.77, 1.923, 2.04], [1.923, 7.693, 3.4], [1.923, 11.539, 3.4], [1.923, 3.846, 3.4], [5.77, 7.693, 3.4], [5.77, 11.539, 3.4], [5.77, 3.846, 3.4], [3.846, 3.846, 4.76], [3.846, 7.693, 4.76], [3.846, 0.0, 4.76], [0.0, 3.846, 4.76], [0.0, 7.693, 4.76], [0.0, 0.0, 4.76], [3.833, 5.757, 6.114], [3.822, 9.626, 6.114], [3.814, 1.925, 6.14], [7.713, 5.759, 6.114], [7.703, 9.627, 6.114], [7.722, 1.92, 6.14], [5.761, 9.701, 7.427], [5.774, 5.677, 7.429], [5.767, 1.921, 7.435], [1.928, 5.74, 7.508], [1.914, 9.636, 7.509], [1.922, 1.916, 7.59], [5.766, 7.69, 8.584], [1.917, 7.686, 8.841], [5.746, 0.068, 8.847], [5.787, 3.77, 8.85], [1.921, 3.888, 8.96], [1.915, 11.484, 8.963], [3.991, 7.706, 10.073], [7.539, 7.657, 10.077], [3.91, 3.803, 10.26], [7.616, 0.021, 10.262], [3.881, 0.0, 10.312], [7.653, 3.828, 10.316], [4.576, 5.788, 11.4], [6.946, 9.577, 11.403], [4.442, 9.522, 11.579], [7.083, 5.844, 11.584], [3.509, 1.96, 11.699], [0.332, 1.862, 11.704], [1.914, 7.702, 12.009], [5.763, 1.908, 13.423], [3.245, 11.433, 13.604], [0.581, 3.933, 13.611], [5.766, 7.677, 13.784], [3.276, 5.633, 13.801], [0.54, 9.742, 13.813], [1.918, 1.914, 15.735], [4.474, 9.616, 15.912], [7.056, 5.753, 15.916], [4.574, 3.734, 15.927], [6.953, 0.1, 15.934], [1.923, 7.686, 15.985], [5.769, 7.689, 18.12], [0.621, 9.626, 18.044], [0.683, 3.792, 18.032], [3.219, 5.747, 18.044], [3.163, 11.582, 18.03], [5.763, 1.92, 18.136], [1.922, 7.686, 20.292], [4.441, 9.644, 20.239], [4.483, 3.892, 20.266], [7.092, 5.731, 20.238], [7.055, 11.485, 20.264], [1.92, 1.916, 20.243], [5.772, 7.691, 22.357], [0.591, 9.67, 22.503], [0.691, 3.803, 22.453], [3.254, 5.71, 22.503], [3.163, 11.577, 22.454], [5.769, 1.92, 22.38]]}, "structure_relaxed_in_r2scan": {"lattice_angstrom": [[7.693, 0.0, 0.0], [0.0, 11.539, 0.0], [-0.004, 1.91, 40.189]], "species": ["Er", "Bi", "Bi", "Bi", "Er", "Er", "Bi", "Bi", "Er", "Er", "Er", "Si", "Er", "Si", "Si", "Si", "Si", "Si", "Si", "Si", "Si", "Si", "Si", "Si", "Si", "Si", "Si", "Si", "Si", "Si", "Si", "Si", "Si", "Si", "Si", "Si", "Si", "Si", "Si", "Si", "Si", "Si", "Si", "Si", "Si", "Si", "Si", "Si", "Si", "Si", "Si", "Si", "Si", "Si", "Si", "Si", "Si", "Si", "Si", "Si", "Si", "Si", "Si", "Si", "Si", "Si", "Si", "Si", "Si", "Si", "Si", "Si", "Si", "Si", "Si", "Si", "Si", "Si", "Si", "Si", "Si", "Si", "Si", "Si", "Si", "Si", "Si", "Si", "Si", "Si", "Si", "Si", "Si", "Si", "Si", "Si", "Si", "Si", "Si", "Si", "Si", "Si", "Si", "Si", "Si", "Si", "Si", "Si", "Si", "Si", "Si", "Si", "Si", "Si", "Si", "Si", "Si", "Si", "Si", "Si", "Si", "Er", "Bi", "Er", "Er", "Er", "Bi", "Bi", "Bi", "Bi", "Bi", "Er", "Er", "Er", "Er", "Bi", "Er", "Bi", "Er", "Bi", "Er", "Bi", "Er", "Bi", "Er", "Bi", "Er", "Bi", "Er", "Bi", "Er", "Bi"], "cartesian_positions_angstrom": [[1.927, 5.778, -15.903], [4.477, 7.713, -15.734], [7.068, 3.842, -15.736], [1.926, 11.547, -15.657], [6.87, 9.854, -15.578], [4.674, 1.703, -15.582], [0.633, 7.832, -13.774], [3.212, 3.718, -13.776], [5.77, 5.774, -13.663], [3.298, 9.645, -13.524], [0.546, 1.908, -13.524], [5.769, 11.548, -13.316], [1.92, 5.772, -11.996], [3.826, 0.171, -11.838], [7.721, 11.371, -11.847], [7.081, 3.892, -11.573], [4.462, 7.655, -11.574], [4.583, 3.918, -11.401], [6.96, 7.627, -11.398], [7.616, 1.822, -10.37], [3.928, 9.722, -10.368], [3.947, 1.915, -10.277], [7.594, 9.632, -10.278], [3.987, 5.835, -10.069], [7.553, 5.709, -10.064], [1.912, 1.94, -9.016], [1.937, 9.601, -9.018], [5.804, 1.866, -8.849], [5.739, 9.678, -8.847], [1.925, 5.772, -8.812], [5.769, 5.772, -8.586], [1.924, 11.539, -7.612], [1.923, 7.748, -7.532], [1.925, 3.795, -7.533], [5.77, 11.542, -7.443], [5.777, 3.757, -7.429], [5.764, 7.787, -7.428], [3.813, 0.002, -6.147], [3.829, 3.83, -6.121], [3.822, 7.705, -6.116], [0.035, -0.002, -6.147], [0.025, 3.835, -6.116], [0.019, 7.71, -6.121], [3.846, 1.923, -4.76], [3.846, 5.77, -4.76], [3.846, 9.616, -4.76], [0.0, 1.923, -4.76], [0.0, 5.77, -4.76], [0.0, 9.616, -4.76], [5.77, 9.616, -3.4], [5.77, 1.923, -3.4], [5.77, 5.77, -3.4], [1.923, 9.616, -3.4], [1.923, 1.923, -3.4], [1.923, 5.77, -3.4], [5.77, 11.539, -2.04], [5.77, 3.846, -2.04], [5.77, 7.693, -2.04], [1.923, 11.539, -2.04], [1.923, 3.846, -2.04], [1.923, 7.693, -2.04], [0.0, 7.693, -0.68], [0.0, 0.0, -0.68], [0.0, 3.846, -0.68], [3.846, 7.693, -0.68], [3.846, 0.0, -0.68], [3.846, 3.846, -0.68], [0.0, 9.616, 0.68], [0.0, 1.923, 0.68], [0.0, 5.77, 0.68], [3.846, 9.616, 0.68], [3.846, 1.923, 0.68], [3.846, 5.77, 0.68], [1.923, 5.77, 2.04], [1.923, 9.616, 2.04], [1.923, 1.923, 2.04], [5.77, 5.77, 2.04], [5.77, 9.616, 2.04], [5.77, 1.923, 2.04], [1.923, 7.693, 3.4], [1.923, 11.539, 3.4], [1.923, 3.846, 3.4], [5.77, 7.693, 3.4], [5.77, 11.539, 3.4], [5.77, 3.846, 3.4], [3.846, 3.846, 4.76], [3.846, 7.693, 4.76], [3.846, 0.0, 4.76], [0.0, 3.846, 4.76], [0.0, 7.693, 4.76], [0.0, 0.0, 4.76], [3.838, 5.757, 6.123], [3.83, 9.626, 6.122], [3.812, 1.924, 6.149], [7.708, 5.758, 6.121], [7.701, 9.627, 6.122], [7.726, 1.922, 6.148], [5.765, 9.702, 7.455], [5.774, 5.677, 7.455], [5.769, 1.921, 7.45], [1.928, 5.735, 7.516], [1.917, 9.643, 7.518], [1.922, 1.92, 7.609], [5.77, 7.689, 8.628], [1.922, 7.688, 8.833], [5.743, 0.068, 8.872], [5.795, 3.771, 8.874], [1.928, 3.887, 8.983], [1.915, 11.492, 8.983], [3.977, 7.724, 10.107], [7.56, 7.65, 10.11], [3.921, 3.818, 10.299], [7.614, 0.015, 10.301], [3.882, 0.036, 10.338], [7.655, 3.799, 10.342], [4.595, 5.812, 11.444], [6.939, 9.56, 11.447], [4.439, 9.56, 11.607], [7.091, 5.816, 11.611], [3.492, 1.984, 11.742], [0.353, 1.848, 11.745], [1.922, 7.693, 12.05], [5.766, 1.916, 13.443], [3.226, 11.441, 13.6], [0.61, 3.932, 13.602], [5.766, 7.688, 13.74], [3.247, 5.645, 13.86], [0.591, 9.73, 13.866], [1.918, 1.917, 15.741], [4.464, 9.614, 15.85], [7.067, 5.76, 15.851], [4.58, 3.756, 15.919], [6.95, 0.075, 15.92], [1.92, 7.686, 16.015], [5.767, 7.687, 18.034], [0.615, 9.631, 18.019], [0.67, 3.818, 17.995], [3.228, 5.741, 18.019], [3.172, 11.556, 17.995], [5.767, 1.917, 18.071], [1.922, 7.687, 20.206], [4.467, 9.626, 20.166], [4.486, 3.859, 20.196], [7.069, 5.75, 20.166], [7.051, 11.515, 20.196], [1.922, 1.918, 20.173], [5.769, 7.688, 22.301], [0.584, 9.67, 22.379], [0.675, 3.832, 22.35], [3.26, 5.706, 22.378], [3.17, 11.543, 22.349], [5.769, 1.917, 22.292]]}}], "notes_on_the_results": {"notes": ["at electron barriers under 0.11 eV the Fermi level is inside r²SCAN's own conduction band, whose electrons may hold the barrier up", "the search could add or remove atoms at the chemical potentials given, as if from a reservoir, and the interface energy includes what that gained; had the two crystals been their only source, with pure elements left over, the same cells would give 1.28 J/m², or less if those elements reacted in turn"]}, "run_times": ["structure search with the learned potential PET-MAD, 5 runs (130 to 177 atoms): 312 to 903 s each on 16 vCPUs (AMD EPYC, Intel Xeon).", "r²SCAN relaxation in our DFT code, 4 runs (141 to 177 atoms): 99 to 418 s each on 16 vCPUs (AMD EPYC, Intel Xeon).", "r²SCAN single point in our DFT code (168 atoms): 491 s on 16 vCPUs (AMD EPYC).", "r²SCAN single point in our DFT code, 3 runs (141 to 177 atoms): 66 to 135 s each on 16 vCPUs (AMD EPYC)."]}